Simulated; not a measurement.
{"property": "XPS core-level shifts at a defect", "host": "wurtzite GaN", "formula": "GaN", "space_group": "P6_3mc", "defect": "Cl on a site of N", "symbol": "Cl_N(+2)", "charge": 2, "series": ["Core-level shifts of the host's atoms around a guest on a site of N in wurtzite GaN"], "method": "Every value is calculated by DFT, and not measured, in the plane-wave PAW program VASP 6.6.1. The cell has 156 sites, on a lattice from r²SCAN in our DFT code, with one mean-value k-point, a cutoff of 410 eV, a finer grid for the density than usual and the PAW files Cl_GW, Ga_d_GW and N. The start is the lowest state of this charge in an earlier search of many sites, shapes and spins, in r²SCAN and HSE06. Its relaxation is in the meta-GGA r²SCAN, as a closed shell. That state's bonds, charges and core levels are used to choose at most three atoms, within 5.5 Å of the defect. On that structure, r²SCAN, the screened hybrid HSE06 and the GGA PBEsol give each one's binding energy as the difference of two total energies (ΔSCF), without and with a whole core hole. Its electron leaves the cell, the valence electrons relax, and the atoms and the other core electrons are held. The hole has no spin, and there is no spin–orbit coupling. Such an energy holds a constant of the PAW file, so only its shift is given, from a reference in the same supercell. Our own code aligns each cell with the perfect one by its far atoms' core levels, and takes out the potential of a charged defect's images, as Kumagai and Oba's point charges (Phys. Rev. B 89, 195205) in the crystal's calculated static permittivity. Bader charges are from critic2, with the smooth valence density summed in the whole density's basins, so they can differ from all-electron ones. The warm-ups start from neutral atoms' density, which in a charged cell draws a harmless warning from VASP's mixer (BRMIX).", "definitions": "A positive shift is to a higher binding energy. It's that between two peaks of one sample, with one Fermi level, in the limit of few defects. A defect that moves the Fermi level also moves all the peaks together, which isn't counted. A charged defect's own potential is counted, with no screening by free carriers or by a nearby defect of the other sign. The initial-state part is from the Kohn–Sham core level in the ground state, and the screening part is the rest, which is negative where the electrons screen the hole better than at the reference. The final state is the one that an SCF with a closed shell reached, and there are no satellites, widths or intensities. Few atoms lie beside a dilute defect, so a shift doesn't show that its peak could be seen. A small v is a vacancy.", "lab_check": "This method missed its lab check, whose mark was a mean miss of 25%. On 36 shifts of a host's atom with one or two known bonds changed, r²SCAN's mean miss was 0.63 eV, or 56% of the measured shifts' mean size (59% in HSE06 and 52% in PBEsol). Of the 34 that were measured at 0.3 eV or more, it gave 33 the right sign and 1 almost no shift, but it gave the smaller shift of Si–H in silicon the wrong sign. All are lines of O, C, Si, Ge or As, so no metal's line was checked, and none was measured at a lone defect in a bulk crystal. They are of the same bond at a surface, at an interface or in a film, where its strain, screening and charge differ. Our shift was too large in 13 of the 14 where our defect was charged (mostly O–H), and too small in 15 of the 22 where it was neutral. On 6 shifts between two forms of a guest, mostly in heavily doped or implanted samples, r²SCAN's mean miss was 2.55 eV (89%), with every sign right. Most of that miss is from two shifts in SiO₂ between forms of opposite charge, which it made about 2.5 times too large.", "known_error": "In our tests in r²SCAN, a cell about twice as large moved 35 shifts at 16 charged defects by a mean 0.02 eV (1.5% of their mean size) and at most 0.08, and 12 shifts at 6 neutral ones by a mean 0.04 eV (6%) and at most 0.15, at a deep defect in silicon. A cutoff of 600 eV with harder PAW files for the light elements moved 20 shifts by a mean 0.01 eV (0.7%). Like atoms' core levels in the perfect cells differ by up to 0.04 eV, and mostly by under 0.01, so a shift of under 0.1 eV means little. Searching 47 defects again, with three times the random moves, found a state that was over 0.1 eV lower at 5 of their 154 stable charges (3%), all in oxides.", "notes": ["Cl's own line isn't given, as this defect is the reference for Cl's other forms in this crystal."], "lines": [{"line": "Ga 2p", "atom": "Ga4", "which": "the Ga whose bonds the defect changes most, or one of several such, which is on or near a site of its own, 2.4 Å from the nearest part of the defect", "neighbours_in_r²SCAN": "3 N at 1.88 to 1.89 Å and 1 Cl at 2.37 Å", "Bader_charge_in_r²SCAN_e": 1.58, "against": "the line of Ga in the perfect crystal", "shift_eV": {"r²SCAN": 1.49, "HSE06": 1.52, "PBEsol": 1.43}, "agreement_between_methods": "The three methods agree on the sign. They span 0.09 eV, or 6% of their mean size.", "parts_in_r²SCAN_eV": {"initial_state": 1.55, "screening": -0.06}, "alignment_and_images_included_in_r²SCAN_eV": 0.7, "reference_sites_in_r²SCAN": [{"neighbours": "4 N at 1.95 Å", "Bader_charge_e": 1.61}]}, {"line": "N 1s", "atom": "N17", "which": "of the N at and around the defect, the one with the largest initial-state shift, which is on or near a site of its own, 3.3 Å from the nearest part of the defect", "neighbours_in_r²SCAN": "4 Ga at 1.89 to 1.97 Å", "Bader_charge_in_r²SCAN_e": -1.6, "against": "the line of N in the perfect crystal", "shift_eV": {"r²SCAN": 0.93, "HSE06": 0.95, "PBEsol": 0.91}, "agreement_between_methods": "The three methods agree on the sign. They span 0.04 eV, or 4% of their mean size.", "parts_in_r²SCAN_eV": {"initial_state": 0.94, "screening": -0.01}, "alignment_and_images_included_in_r²SCAN_eV": 0.69, "reference_sites_in_r²SCAN": [{"neighbours": "4 Ga at 1.95 Å", "Bader_charge_e": -1.61}]}], "structure_in_r²SCAN": {"shape": "One Cl lies on a 4-fold site of N, with 4 Ga at 2.37 to 2.41 Å.", "largest_force_eV_per_Å": 0.03, "triplet_above_the_closed_shell_at_this_structure_and_k_point_eV": 3.13, "nearest_and_most_shifted_atoms": {"columns": "atom, x, y and z (Å from the defect's middle), Bader charge (e), and initial-state shift (eV; Ga 2p and N 1s) from its own site in the perfect crystal, or for one of the defect's own atoms from its reference", "rows": ["Cl1 0.000 0.000 0.000 -0.67 –", "Ga2 1.926 1.109 0.819 +1.58 +1.54", "Ga3 -0.002 -2.223 0.815 +1.58 +1.55", "Ga4 -1.927 1.110 0.816 +1.58 +1.55", "Ga5 0.000 0.000 -2.412 +1.60 +1.46", "N6 1.627 0.938 -2.597 -1.60 +0.86", "N7 -1.628 0.938 -2.597 -1.60 +0.86", "N8 0.000 -1.879 -2.597 -1.60 +0.86", "N9 1.614 2.794 0.039 -1.60 +0.91", "N10 -1.611 2.797 0.037 -1.60 +0.93", "N11 -1.620 -2.792 0.035 -1.60 +0.92", "N12 1.616 -2.795 0.037 -1.60 +0.92", "N13 -3.232 -0.003 0.035 -1.60 +0.92", "N14 3.232 -0.003 0.038 -1.60 +0.92", "N15 -0.002 -1.864 2.670 -1.60 +0.94", "N16 -1.614 0.930 2.670 -1.60 +0.94", "N17 1.611 0.929 2.673 -1.60 +0.94"]}, "primitive_cell_Å": ["3.1839 0.0000 0.0000", "-1.5920 2.7574 0.0000", "0.0000 0.0000 5.1846"], "supercell_matrix": [[3, -1, 1], [-2, -3, 2], [1, -2, -2]], "nearest_image_Å": 12.6}, "run_times": ["r²SCAN relaxation in VASP, with core levels and a triplet's single point (156 atoms): 2,053 s on 16 vCPUs (AMD EPYC).", "r²SCAN relaxation of the perfect cell in VASP, with core levels (156 atoms): 701 s on 16 vCPUs (AMD EPYC).", "r²SCAN single point in VASP, and its Bader charges in critic2, 2 runs (156 atoms): 455 to 605 s each on 16 vCPUs (AMD EPYC, Intel Xeon).", "r²SCAN single points without a core hole and with each, in VASP, from a semilocal warm-up, 3 runs (156 atoms): 970 to 1,516 s each on 16 vCPUs (AMD EPYC, Intel Xeon).", "HSE06 single point without a core hole, in VASP, from a semilocal warm-up, 2 runs (156 atoms): 3,015 to 3,382 s each on 16 vCPUs (AMD EPYC).", "HSE06 single point with a core hole, in VASP, from a semilocal warm-up, 4 runs (156 atoms): 1,786 to 3,656 s each on 16 vCPUs (AMD EPYC, Intel Xeon).", "PBEsol single points without a core hole and with each, in VASP, from a semilocal warm-up, 3 runs (156 atoms): 486 to 920 s each on 16 vCPUs (AMD EPYC).", "PBEsol single point without a core hole, in VASP, from a semilocal warm-up (156 atoms): 181 s on 16 vCPUs (Intel Xeon)."]}